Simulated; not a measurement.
{"fragment": "O", "formula": "O", "covered_by": "O*, 6 in the cell, or 5.9 a nm²", "face": "RhAl(110)", "about": "Part of a network of reactions for the thermal atomic layer deposition of RhAl on itself. The slab was cut from the crystal at rev-vdW-DF2's lattice (a = 2.990 Å), and is 6.4 Å thick, with its lowest 50% of atoms held and Al and Rh outermost. In rev-vdW-DF2 it had the lowest surface energy of 8 endings of 5 low-index faces that aren't polar, each in its smallest cell, at chemical potentials midway between those of the film's equilibria with its two neighbouring solids. In rev-vdW-DF2's tests of this slab with Cl, CO and an adatom, a finer k-mesh than the energies' moved an energy of adsorption by up to 0.04 eV (2.3%), a wider cell (where the site was the same) by 0.009 eV (0.5%), and more held layers by 0.06 eV (3.7%), where the percentages are of those energies' mean size.", "method": "Plane-wave PAW DFT in our DFT code. rev-vdW-DF2 made the structures and vibrations, from starts that learned potentials proposed, and r²SCAN+rVV10, optB88-vdW and RPBE are single points on those structures. optB88-vdW is close kin to rev-vdW-DF2, so their agreement shows little. RPBE has no dispersion, so it binds large fragments too weakly, to the slab and to each other. A star marks what is adsorbed. Energies are electronic, with no zero-point energy unless they say so. PET-MAD ran with D3 dispersion. The slab is Al32Rh32, with its lowest 32 atoms held, in a cell of 1.01 nm² by 20 Å, with a dipole correction. Its k-mesh is 2×2 shifted for structures and 3×3 for energies, which are extrapolated from a Gaussian smearing of 0.2 eV. Each energy had a search for lower electronic states. rev-vdW-DF2's also tested for a magnet, and the other methods have spin only where it found one. In a bond or a structure the slab's atoms are marked (s) and the layer's (l), and z is from the slab's highest atom under the layer alone. Atoms count as bonded within 1.22 times the sum of their covalent radii plus 0.1 Å, and hollows of different stacking aren't told apart. Wavenumbers are with the slab held still, so by the reduced mass the stretch of a bond to one of its atoms is too low, by up to about half where that atom is much the lighter. The layer is held still too, so the stretch of a heavy atom's bond to one of its light atoms can be several times too low. The layer's copies are spectators, and whatever the equation names is added to them. Every structure has that same count, which stay whole on the slab but are arranged anew, and its energy is taken against the layer alone, as its own search arranged it, which needn't be the lowest way. What is added can squeeze the spectators into the rest of a small cell, which can cost more than on a wide face at this coverage. Only a metal atom that is added, bare or in a complex, may bond to spectators, and not if one of its ligands is their like. Any other bond to one counts as another species, and so as another step. Whether such a layer would form, or last at a process's temperature, isn't tested here.", "the_layer_alone_in_rev-vdW-DF2": {"copies_by_their_bonds": {"O to 2 Al and 1 Rh": 6}}, "known_errors": ["Against 9 binding energies of H, O and small molecules on Ru, Rh and Ir, derived from measurements, the mean absolute error was 0.33 eV (29% of the mean size) in rev-vdW-DF2, 0.49 (43%) in r²SCAN+rVV10, 0.33 (29%) in optB88-vdW and 0.29 (25%) in RPBE. In rev-vdW-DF2, all of them were too strong. RPBE's error is mostly that of NH₃ and two alkanes, which it binds too weakly or not at all. In rev-vdW-DF2, 7 differences between them of over 0.2 eV (0.61 on average) were 25% off, and 100% had the right sign. So rev-vdW-DF2 missed our pass mark (0.2 eV and 25%, with differences under 50% off and 85% right in sign). Trends between faces are barely tested. No measured case had a halogen, a precursor or a large ligand, or was on Mo or a compound.", "That check is of clean faces. Among spectators only two values were checked, water's binding among O on Ru and CO's barrier to burning among O on Rh (with 0.44 of a layer, against the measured 0.5), and the mean absolute error was 0.18 eV (20% of the mean size) in rev-vdW-DF2, 0.33 (37%) in r²SCAN+rVV10, 0.18 (21%) in optB88-vdW and 0.27 (30%) in RPBE. These are too few for a pass.", "A lower arrangement may exist. A fragment that is no step's reactant has seldom had such a start.", "Of 161 random states and tops on covered faces, a search twice as long from another seed found one lower by over 0.1 eV for 29 (18%), by 1.12 eV at most, and only a higher one for 25. It found one for 1 of the 2 that had none.", "In 14 random cases with no spin in the narrower cells, VASP's r²SCAN+rVV10 gave the saddles' heights over their two ends within 0.008 eV of this program's on average (1.0% of their mean size), and 0.04 eV at worst."], "search": "The learned potential PET-MAD relaxed 64 starts, and then 32 changes to the lowest. Some were set aside, as it bonded to a spectator (2 starts). Another learned potential relaxed the lowest again. DFT relaxed 2 of the proposed structures.", "reaction": "H2O(g) → O* + H2(g)", "its_energy_eV": {"covered": {"rev-vdW-DF2": -0.52, "r²SCAN+rVV10": -0.63, "optB88-vdW": -0.67, "RPBE": -0.1, "range": "0.57 eV, 119% of their mean size (0.15 eV without RPBE)", "signs": "agree"}, "clean": {"rev-vdW-DF2": -0.56, "r²SCAN+rVV10": -0.59, "optB88-vdW": -0.73, "RPBE": -0.13}}, "rise_from_the_clean_face_eV": {"rev-vdW-DF2": 0.04, "r²SCAN+rVV10": -0.04, "optB88-vdW": 0.06, "RPBE": 0.03, "range": "0.10 eV, of values near zero (0.10 eV without RPBE)", "signs": "differ"}, "in_rev-vdW-DF2": {"bonded": "O to 2 Al and 1 Rh", "bonded_on_the_clean_face": "O to 2 Al and 1 Rh", "bonds_to_the_slab_Å": {"O1–Al(s)": [1.79, 1.79], "O1–Rh(s)": [2.27]}, "bader_charge_e": -1.45, "work_function_eV": {"the_layer_alone": 5.78, "with_it": 5.99}, "wavenumbers_cm-1": "178 464 569", "to_the_nearest_spectators_Å": ["O1–O(l) 3.10", "O1–O(l) 4.19", "O1–O(l) 4.27"], "structure_Å": "O1 0.00 0.00 0.67; Al(s) -1.10 -1.00 -0.34; Al(s) 0.61 1.42 -0.23; Rh(s) 1.51 -1.00 -0.72; O(l) 1.21 2.85 0.65; O(l) -3.39 2.46 0.65; O(l) 3.50 -2.43 0.65"}, "run_times": ["a search for a fragment's layers with the learned potential PET-MAD (82 atoms): 1,553 s on 16 vCPUs (AMD EPYC).", "anneals by molecular dynamics, and relaxations with a learned potential, and not DFT (70 atoms): 124 s on one shared H100.", "relaxations with a learned potential, and not DFT, 2 runs (70 to 71 atoms): 1 s each on one shared H100.", "rev-vdW-DF2 relaxation of a slab in our DFT code, 7 runs (70 to 71 atoms): 31 to 212 s each on 16 vCPUs (AMD EPYC, Intel Xeon).", "rev-vdW-DF2 single point on a slab in our DFT code, with a search for lower electronic states, 4 runs (70 to 71 atoms): 22 to 339 s each on 16 vCPUs (AMD EPYC, Intel Xeon).", "a search for a fragment's poses with the learned potential PET-MAD (65 atoms): 34 s on 16 vCPUs (AMD EPYC).", "a search for a fragment's poses among spectators with the learned potential PET-MAD (71 atoms): 168 s on 16 vCPUs (AMD EPYC).", "r²SCAN+rVV10 single point on a slab in our DFT code, with a search for lower electronic states, 2 runs (70 to 71 atoms): 88 to 100 s each on 16 vCPUs (Intel Xeon).", "optB88-vdW single point on a slab in our DFT code, with a search for lower electronic states, 2 runs (70 to 71 atoms): 47 to 74 s each on 16 vCPUs (Intel Xeon).", "RPBE single point on a slab in our DFT code, with a search for lower electronic states, 2 runs (70 to 71 atoms): 22 s each on 16 vCPUs (AMD EPYC).", "rev-vdW-DF2 force constants of an adsorbate by finite differences in our DFT code (71 atoms): 108 s on 16 vCPUs (Intel Xeon)."]}